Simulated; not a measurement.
{"title": "Diffusion of Ag through Mo₃Al, by Mo vacancies", "series": ["Ag in intermetallic compounds, on a host atom's site", "Guests in Mo₃Al, on the Mo site"], "method": "Plane-wave PAW DFT in our DFT code, in a neutral periodic cell of the ideal crystal, of fixed size, at 0 K, with no zero-point energy or spin–orbit coupling. The learned potential PET-MAD-S 1.6 proposed starting structures, and gives none of the values. r²SCAN relaxed them with quicker settings: a 2×2×2 k-mesh, a smearing of 0.2 eV, coarser grids, larger cores for a host's late metals, and plane waves that fade out around 390 eV. r²SCAN's energies are single points at those structures, on a 5×5×5 mesh (interpolated from a coarser one) with that cutoff at 450 eV and a search for lower electronic and magnetic states, and are extrapolated from a smearing of 0.1 eV to none. PBEsol, RPBE and optB86b-vdW gave single points on the coarse mesh, with spin only where r²SCAN has moments and with those structures stretched to each one's own lattice, and take r²SCAN's correction for the mesh.", "search": "The potential found 12 forms and tried 67 paths between them. r²SCAN then made 15 relaxations, screened the saddles that could matter by single points, and made 7 climbing-image elastic bands, from bent starts. No saddle's vibrations were calculated. The search allows one vacancy, within 4.7 Å of the guest, and at most one host atom on a wrong site, so it leaves out clusters of vacancies. This is diffusion through the perfect lattice, while in a real film grain boundaries are often much faster.", "definitions": "The migration barrier is the highest saddle of the lowest path found on which the guest can travel without end, over the defect's lowest form. The pair has to travel as a whole, so the vacancy must also get round the guest, or leave it and come back. A binding energy is positive where the two attract. The activation energies are the highest saddle over the lone guest on its site, with and without the cost of making the vacancy, and hold at low temperature while few guests are paired. But where a vacancy costs less than the binding energy, most guests on these sites are paired in equilibrium, so the one with equilibrium vacancies counts from the pair, and equals the migration barrier. Clusters aren't allowed for. A guest that prefers another sort of site has to pay that difference too. A removed host atom goes to a reservoir at either of two limits. Each is where the host meets that pure element (body-centred cubic Mo; face-centred cubic Al) or, if that comes first, where the other element's vacancies cost nothing. Each method has its own limits, which are named as in r²SCAN. These are outer bounds, which ignore antisites, the host's other compounds and any that the guest would form. A relaxation volume is by how much the defect would swell a free crystal, and directions are on the conventional cell's three axes.", "known_errors": "Against measurements, the main method's activation energies with equilibrium vacancies, taken at a pure element's chemical potential or midway between the two and not at these records' narrower limits, were 51% off on average (2.25 eV, and at worst 101% too high, for Mo in MoSi₂) for 10 cases in TiC, ZrC, NbC, NiAl, MoSi₂, TiSi₂, CoSi₂ and TiN, and 9 were too high. That misses our mark for the values. The other functionals erred alike. The cell's size and the search's limits explain a part. The rest, which wasn't tested, is probably that real samples are off stoichiometry, and diffuse by clusters of defects or along boundaries. So diffusion in a real film may be many decades faster. The barrier wasn't checked apart from the other terms. In tests, a final mesh 1.6 times as dense moved 9 barriers by 0.01 eV on average (0.4% of their size, and 0.03 eV at most), and 21 vacancies' formation energies by 0.03 eV on average (1.4% of their size, and 0.13 eV at most). Cells of twice the size moved 14 barriers by 0.09 eV on average (3.0% of their size, and 0.39 eV at most), and 12 vacancies' formation energies by 0.07 eV on average (2.3% of their size, and 0.29 eV at most). VASP in our DFT code's place moved 7 barriers by 0.01 eV on average (0.3% of their size, and 0.02 eV at most), and 4 vacancies' formation energies by 0.01 eV on average (0.3% of their size, and 0.02 eV at most). The search can miss a lower path or form. Of 53 routes that a test searched again, twice as hard and with other potentials, 4 ended with a saddle or a resting form over 0.1 eV lower, and 2 with one that much higher, by up to 23% of the barrier. Binding energies are less sure in proportion. The denser mesh moved 7 of them by 0.03 eV on average (9% of their size, and 0.06 eV at most), and the larger cells moved 10 by 0.04 eV (10%, and 0.14 eV at most).", "doubts": ["Some of these results are doubtful; see the notes after them."], "host": {"name": "Mo₃Al", "structure": "Cr₃Si type (A15)", "space_group": "Pm-3n (223)", "r²SCAN lattice constants, Å": [4.947, 4.947, 4.947], "r²SCAN bulk modulus, GPa": 235, "supercell": "128 sites, at least 13.99 Å from their images", "formation energy, eV per atom": {"r²SCAN": -0.26, "PBEsol": -0.24, "RPBE": -0.23, "optB86b-vdW": -0.23}, "r²SCAN mean Bader charges, e": {"Mo": -0.39, "Al": 1.18}, "r²SCAN chemical potentials, in eV from the pure elements'": {"Mo-rich": {"Mo": 0.0, "Al": -1.03}, "Al-rich": {"Mo": -0.34, "Al": 0.0}}}, "values": {"migration barrier, eV": {"r²SCAN": 3.72, "PBEsol": 3.69, "RPBE": 3.49, "optB86b-vdW": 3.56}, "vacancy's formation energy, eV": {"against pure Mo": {"r²SCAN": 3.36, "PBEsol": 3.35, "RPBE": 3.05, "optB86b-vdW": 3.2}, "Mo-rich": {"r²SCAN": 3.36, "PBEsol": 3.35, "RPBE": 3.05, "optB86b-vdW": 3.2}, "Al-rich": {"r²SCAN": 3.02, "PBEsol": 3.03, "RPBE": 2.74, "optB86b-vdW": 2.9}}, "activation energy with equilibrium vacancies, eV": {"Mo-rich": {"r²SCAN": 5.73, "PBEsol": 5.68, "RPBE": 5.22, "optB86b-vdW": 5.42}, "Al-rich": {"r²SCAN": 5.38, "PBEsol": 5.37, "RPBE": 4.91, "optB86b-vdW": 5.12}}, "binding energy of the lowest pair, eV": {"r²SCAN": 1.35, "PBEsol": 1.35, "RPBE": 1.32, "optB86b-vdW": 1.34}, "activation energy at a fixed concentration of vacancies, eV": {"r²SCAN": 2.36, "PBEsol": 2.34, "RPBE": 2.17, "optB86b-vdW": 2.22}, "r²SCAN binding energy of a pair 4.63 Å apart, partly with the quicker settings, eV": 0.03, "the path's highest hop that moves the guest": {"in which": "the guest moves 3.02 Å", "its top over the lowest pair, eV": {"r²SCAN": 2.45, "PBEsol": 2.48, "RPBE": 2.28, "optB86b-vdW": 2.37}}, "directions": "That barrier is for travel along [0 1 0] or any equivalent. A vacancy that goes further than 4.7 Å from the guest wasn't tried, and might open more directions at that barrier.", "migration barrier in all three dimensions (an upper bound), eV": {"r²SCAN": 4.18, "PBEsol": 4.19, "RPBE": 3.96, "optB86b-vdW": 4.05}, "agreement": "r²SCAN, PBEsol, RPBE and optB86b-vdW put the migration barrier from 3.49 to 3.72 eV, a spread of 6% of r²SCAN's value."}, "rates": {"about": "Each is log₁₀ of a rate in s⁻¹, as ν exp(−E/kT) with that functional's energy. ν is 4.3 THz, the frequency in a sine-shaped well of the limiting hop's r²SCAN height, length and mass. That leaves out the entropy and the number of equivalent hops, which can add two or more decades, and an error of 0.1 eV is 0.75 decades at 400 °C.", "one pair's passages over the highest saddle": {"100 °C": {"r²SCAN": -37.6, "PBEsol": -37.2, "RPBE": -34.4, "optB86b-vdW": -35.5}, "400 °C": {"r²SCAN": -15.2, "PBEsol": -15.0, "RPBE": -13.5, "optB86b-vdW": -14.0}, "800 °C": {"r²SCAN": -4.8, "PBEsol": -4.7, "RPBE": -3.7, "optB86b-vdW": -4.1}}}, "the lowest form, in r²SCAN": {"form": "The guest is on a site of Mo, 0.32 Å from its centre. Empty site: Mo (2.2 Å from the guest).", "guest's nearest atoms' distances, Å": {"Al": [2.62, 2.62, 2.9, 2.9], "Mo": [2.8, 2.99, 2.99, 2.99, 2.99, 3.17, 3.17, 3.18, 3.18]}, "guest's Bader charge, e": -0.75, "guest's Bader volume, Å³": 20.2, "guest's moment, μB": 0.0, "relaxation volume, Å³": -2.3, "atoms around the guest (x y z from it, Å)": "Al -0.97 0.00 -2.44; Al -0.97 0.00 2.44; Mo 2.80 0.00 0.00; Al 1.54 2.45 0.00; Al 1.54 -2.45 0.00; Mo -0.92 2.56 -1.23; Mo -0.92 2.56 1.24; Mo -0.92 -2.56 1.23; Mo -0.92 -2.56 -1.23; Mo 1.55 1.24 -2.48; Mo 1.55 -1.24 -2.47; Mo 1.56 -1.24 2.48; Mo 1.56 1.24 2.48"}, "the highest saddle, in r²SCAN": {"on a hop in which": "an atom of Mo moves 3.18 Å", "that atom's nearest atoms' distances, Å": {"Al": [2.43, 2.53], "Mo": [2.47, 2.48, 2.99], "Ag": [2.63]}, "guest's nearest atoms' distances, Å": {"Mo": [2.63, 2.65, 2.88, 2.9, 2.98, 3.09, 3.11, 3.21, 3.24], "Al": [2.64, 2.65, 2.89, 2.96]}, "guest's Bader charge, e": -0.9, "guest's Bader volume, Å³": 19.2, "guest's moment, μB": 0.0, "relaxation volume, Å³": 2.0, "atoms around the guest (x y z from it, Å)": "Mo -2.06 -1.44 0.77; Al -1.18 -0.22 -2.35; Al 1.36 2.27 0.05; Mo 2.63 -0.24 0.07; Mo -1.14 2.36 -1.19; Al -1.08 -0.09 2.68; Mo -1.15 2.34 1.29; Al 1.26 -2.68 0.08; Mo 1.34 1.03 -2.45; Mo 1.38 1.04 2.55; Mo 1.33 -1.45 -2.41; Mo 1.34 -1.44 2.53; Mo -1.23 -2.78 -1.13"}, "path": {"about": "Energies here are r²SCAN's with the quicker settings, over form A, which is the lowest with the final ones. These hops can be repeated without end, and each round advances the guest by 2.47 Å along [0 1 0] on average.", "forms": {"A": {"energy, eV": 0.0, "form": "The guest is on a site of Mo, 0.32 Å from its centre. Empty site: Mo (2.2 Å from the guest)."}, "B": {"energy, eV": 0.83, "form": "The guest is on a site of Mo, 0.02 Å from its centre. Empty site: Mo (3.0 Å from the guest)."}}, "hops": [{"from": "A", "to": "B", "in which": "an atom of Mo moves 3.18 Å", "top, eV": 3.67}, {"from": "B", "to": "B", "in which": "the guest moves 3.02 Å", "top, eV": 2.47}, {"from": "B", "to": "A", "in which": "an atom of Mo moves 3.18 Å", "top, eV": 3.67}]}, "notes_on_the_results": {"doubts": ["A host atom's hop limits the path, and atoms can take wrong sites well under its top. Cycles with two host atoms on wrong sites weren't tried, so the barrier is an upper bound."]}, "run_times": ["r²SCAN relaxation of the perfect supercell, in our DFT code (128 atoms): 73 s on 16 vCPUs (AMD EPYC).", "r²SCAN single points at the full cutoff, on the fine mesh with a search for lower electronic states, and on the coarse mesh, in our DFT code, 7 runs (127 to 128 atoms): 38 to 49 s each on one H100.", "single points in PBEsol, RPBE, optB86b-vdW, in our DFT code, 4 runs (127 to 128 atoms): 11 to 27 s each on one H100.", "relaxations of a reference crystal or molecule in each functional, in our DFT code, 8 runs (1 to 8 atoms): 5 to 21 s each on 8 vCPUs (AMD EPYC, Intel Xeon).", "a search for forms and paths with the learned potential PET-MAD-S 1.6, which only proposes structures (127 atoms): 764 s on 8 vCPUs (Intel Xeon).", "a stretch of the search for the lowest path, which is many r²SCAN relaxations and elastic bands, in our DFT code (127 atoms): 199 s on one H100.", "a search for single sites' forms with the learned potential PET-MAD-S 1.6, which only proposes structures, 2 runs (127 to 128 atoms): 144 to 300 s each on 4 vCPUs (AMD EPYC, Intel Xeon).", "r²SCAN relaxations of one site, in our DFT code, 2 runs (127 to 128 atoms): 193 to 239 s each on 8 vCPUs (AMD EPYC, AMD EPYC 9755)."]}